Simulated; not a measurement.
{"formula": "K2B6H6", "space_group": "Fm-3m", "property": "dielectric response", "method": {"name": "r²SCAN perturbation theory, at 0 K", "program": "dft", "known_error": "In our tests against measurements, in r²SCAN, electronic permittivities of main-group and closed-shell compounds were typically 4% too high (65 crystals), and static ones under 20 were 4% off (85, mostly measured at room temperature)."}, "notes": ["Harmonic stretches of bonds to H lie several per cent above the real ones.", "The indices and the reflectance, at normal incidence, hold well below the gap and above the vibrations, and the polarisability is by Clausius and Mossotti's relation.", "Tensors have x along a and y in the plane of a and b, and a Born tensor is that of the atom at its site's listed position, with a row for each direction of the field.", "The listed frequencies are harmonic, at Γ and transverse, with each degenerate set given once. Stability away from Γ wasn't calculated.", "The remaining notes are on the crystal's structure and ground state.", "The gap in r²SCAN is typically 20 to 30% too narrow, by our tests."], "structure": {"cell": {"a": 8.782}, "sites": [["K", "8c", 0.25, 0.25, 0.25], ["B", "24e", 0.1387, 0, 0], ["H", "24e", 0.2755, 0, 0]], "relaxed_in": "r²SCAN", "starting_structure": "a measured one from the Crystallography Open Database"}, "values": {"static_permittivity": 5.07, "electronic_permittivity": 2.76, "ionic_permittivity": 2.31, "refractive_index": 1.66, "principal_refractive_indices": [1.661, 1.661, 1.661], "birefringence": 0.0, "reflectance_below_the_gap": 0.062, "electronic_polarisability_Å3_per_formula_unit": 14.9, "static_permittivity_tensor": [[5.07, 0, 0], [0, 5.07, 0], [0, 0, 5.07]], "electronic_permittivity_tensor": [[2.76, 0, 0], [0, 2.76, 0], [0, 0, 2.76]], "born_charges_e": [{"site": "K", "mean": 1.17}, {"site": "B", "mean": -0.19, "tensor": [[0.11, 0, 0], [0, -0.34, 0], [0, 0, -0.34]]}, {"site": "H", "mean": -0.2, "tensor": [[-0.5, 0, 0], [0, -0.05, 0], [0, 0, -0.05]]}], "infrared_active_frequencies_cm-1": [136, 747, 1082, 2548], "permittivity_that_each_adds": [2.28, 0.0, 0.0, 0.02], "other_optical_frequencies_cm-1": [92, 109, 497, 707, 802, 837, 881, 887, 1003, 2533, 2581], "highest_polar_longitudinal_frequency_cm-1": 2558}, "ground_state": {"method": "r²SCAN", "program": "dft", "energy_above_hull_meV_per_atom": 33, "magnetic_order": "none"}, "notes_on_the_results": {"notes": ["Of the 2.31 that the ions add to the mean permittivity, 2.28 comes from the vibration at 136 cm⁻¹ (kinetic energy 48% B and 48% K). The polar vibrations' mean frequency, weighted by what each adds and taken over inverse squares, is 137 cm⁻¹.", "The lowest optical vibration's kinetic energy is 73% B and 27% H, and the highest one's 89% H and 11% B.", "The structure's symmetry forbids piezoelectricity."]}, "run_times": {"this_property": ["r²SCAN DFPT Γ-point phonons, permittivity and Born charges with their ground state (14 atoms, 4×4×4 k-mesh, further k-points of its own for the field's response): 17 s on 16 vCPUs (Intel Xeon)."]}}